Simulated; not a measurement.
{"formula": "GdRh4B4", "space_group": "P4_2/nmc", "property": "altermagnetism and spin splitting", "method": {"name": "r²SCAN", "program": "dft", "known_error": "Its classing of a given order agreed with a second analysis for all 137 antiferromagnets in our tests, so it is as sure as the calculated order and structure."}, "notes": ["These values belong to the calculated collinear order, which may well not be the real one, and another order would have others.", "In the calculated order, spins are opposed in all of the Gd–Gd pairs at 5.29 Å and in none at 5.32 Å. The real crystal's pattern can be another.", "The remaining notes are on the crystal's structure and ground state.", "A real form can lie above another if it is made at high pressure or temperature. DFT can also misrank two forms, as r²SCAN puts rutile above anatase, and hcp Co above bcc.", "r²SCAN can choose the wrong magnetic order in a metal."], "caution": "The crystal's structure or ground state is in some doubt; see the notes after the results.", "values": {"is_altermagnet": false, "largest_spin_moment_within_a_sphere_μB": 7.02}, "structure": {"origin_choice": 2, "cell": {"a": 5.318, "c": 7.442}, "sites": [["Gd", "2a", 0.75, 0.25, 0.75], ["Rh", "8g", 0.25, 0.5016, 0.6053], ["B", "8g", 0.25, 0.0803, 0.9008]], "relaxed_in": "r²SCAN", "starting_structure": "a calculated one from the Materials Project"}, "ground_state": {"method": "r²SCAN", "program": "dft", "energy_above_hull_meV_per_atom": 25, "magnetic_order": "antiferromagnetic", "kind_of_order_is_decided_in_this_method": false}, "notes_on_the_results": {"notes": ["It isn't an altermagnet, since an inversion takes one spin's atoms to the other's, which makes the two spins' bands the same at every k-point. None of the orders that were searched is one.", "The remaining notes are on the crystal's structure and ground state.", "Another structure of this formula, one built by analogy with a form of GdIr₄B₄, in space group P4_2/n, lies 23 meV per atom below the crystal.", "The magnetic order is undecided, since the lowest states are too close to rank with confidence."]}}